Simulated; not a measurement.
{"formula": "TaV2B", "space_group": "Cmcm", "property": "optical response and colour of a metal", "method": {"name": "r²SCAN", "program": "dft", "known_error": "In our tests on 21 metals, its reflectance near 633 nm missed the measured one by 4 percentage points in the median, but by 19 to 28 in copper, TiN and AuAl₂, and in an earlier test by 38 in VN."}, "notes": ["The spectrum is that of independent particles, without local fields or spin–orbit coupling. The free electrons' damping isn't calculated, but taken as 0.1 eV. The transitions between bands are smeared by 0.1 eV, and their lifetimes, which would smooth peaks and dips, are left out.", "A reflectance is a flat surface's at normal incidence, and the colour is that of its mirror reflection in daylight. They and ε are means over polarisations. The film is free-standing and has that mean ε, and the sunlight is AM1.5G. The sphere is far smaller than the wavelength, and a value for a range is a mean over photon energy.", "The lowest plasmon is taken as the first energy at which ε₁ rises through zero with an ε₂ under 2, or under 5 if that zero is sharp. The strongest peak of energy loss can lie far higher. Over 8 eV ε₁ often grazes zero, so the plasmon can be many eV wide, and another zero could have counted. Its energy hasn't been tested against measurement."], "values": {"unscreened_plasma_energy_of_free_electrons_eV": 3.54, "least_unscreened_plasma_energy_over_polarisations_eV": 2.8, "polarisation_of_plasmon_and_onset": "along a", "lowest_plasmon_eV": 21.96, "interband_onset_eV": null, "reflectance_percent": {"450 nm": 51, "550 nm": 52, "633 nm": 54, "650 nm": 54}, "permittivity_at_633_nm": {"ε1": 4.2, "ε2": 25}, "interband_ε2": {"0.5 eV": 71, "0.75 eV": 50, "1 eV": 37, "1.25 eV": 32, "1.5 eV": 29, "2 eV": 24, "3 eV": 19, "5 eV": 13}, "colour_CIELAB": {"L*": 77, "a*": 1, "b*": 1, "C*": 1}, "sunlight_absorbed_by_an_opaque_piece_percent": 43, "daylight_through_a_10_nm_film_percent": 20, "width_of_hyperbolic_range_eV": 0.0, "absorption_of_a_small_sphere_in_water_um2_per_um3": {"400 to 700 nm": 11, "700 to 1350 nm": 4.4}, "mean_interband_ε2_from_800_to_2500_nm": 42}, "structure": {"cell": {"a": 3.174, "b": 8.898, "c": 7.046}, "sites": [["Ta", "4c", 0, 0.0496, 0.25], ["V", "8f", 0, 0.348, 0.0544], ["B", "4c", 0, 0.762, 0.25]], "relaxed_in": "r²SCAN", "starting_structure": "a calculated one from the Alexandria database"}, "ground_state": {"method": "r²SCAN", "program": "dft", "energy_above_hull_meV_per_atom": 72, "magnetic_order": "none"}, "notes_on_the_results": {"notes": ["The free electrons' plasma energy is 3.54 eV (3.9 along a, 2.8 along b and 3.8 along c). The plasmon is given for light polarised along a, where the crystal conducts best. That polarisation's ε₁ first rises through zero at 0.95 eV, but with an ε₂ of 38 that is too damped to count as a plasmon. The lowest zero that is sharp, or has little loss, is the plasmon at 21.96 eV.", "For light polarised along a, the ε₂ of the transitions between bands is already over 1 at 0.3 eV, the lowest energy that is looked at, so no onset is given. A clear window, in which it stays under 1 just above the plasmon, is looked for only where the plasmon lies under 5 eV.", "At 633 nm, depending on the polarisation, it reflects 53% along a, 58% along b and 52% along c, a contrast of 7 points by the unrounded values.", "The absorption of a small sphere of it in water has no strong, clear peak between 0.5 and 5 eV, but rises to 41 μm² per μm³ by 5 eV. The sphere's plasmon needs ε₁ near −3.5 and a small ε₂.", "From 0.33 eV to 1.37 eV, ε₁ is negative for one polarisation and positive for another, and that is the widest of several such stretches. But to count as hyperbolic it has to be larger in size than ε₂ in both, and no such range is 0.05 eV wide. Within that stretch it comes nearest at 0.46 eV, where ε is −23 + 72i along a, 22 + 78i along b and −22 + 102i along c."]}, "run_times": {"this_property": ["r²SCAN single point with independent-particle optics (8 atoms, 600 k-points, 300-point k-mesh for the optics, 107 bands, k·p interpolation between the k-points): 70 s on 4 vCPUs (AMD EPYC)."]}}